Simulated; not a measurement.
{"formula": "GdAuSn", "space_group": "P6_3mc", "property": "relaxed structure and formation energy", "method": {"name": "r²SCAN", "program": "our DFT code", "known_error": "On alloys and other crystals with few anions or none in our tests, it missed measured formation enthalpies by 0.05 eV per atom and volumes by 1.5% on average. Its competing phases and elements may have used one too. Put on one zero, their energies agreed within 0.13 meV per atom in nine of ten, but about one magnetic run in fifty ended in another state."}, "notes": ["A learned potential took the relaxation's first steps, and DFT finished it. No distortion of lower symmetry was looked for, except any that an order of spins or orbitals brings, so the crystal may be unstable against one.", "The values with spin–orbit coupling rest on a further run, with no atom moved and the spins started along c. All the others leave it out. In our tests on six compounds, our DFT code and VASP differed by 0.01 eV per atom on average in the coupling's effect on the formation energy.", "The hull is built from a list of measured and predicted phases of these elements, in the same method. Most of those were relaxed by a learned potential and then loosely by DFT, which in a few left the potential's cell as it was.", "In our tests the cohesive energies of 22 transition metals missed by 0.4 eV per atom on average, and a compound carries its elements' errors in proportion.", "The states at the Fermi level are averaged over about 0.1 eV.", "The formation energy is relative to ferromagnetic hcp Gd, fcc Au and grey Sn.", "A real form can lie above another if it is made at high pressure or temperature. DFT can also misrank two forms, as r²SCAN puts rutile above anatase, and hcp Co above bcc.", "r²SCAN puts grey tin, the reference for Sn, about 0.1 eV per atom too far below white tin, the metal (against the real difference in Mehl et al., arXiv:2010.07168). So a metal's formation energy can be about 0.1 eV too high for each Sn atom, as our fit to measured intermetallics also finds, with a wide scatter. That changes its energy above the hull only where elemental Sn is a competing phase.", "r²SCAN can choose the wrong magnetic order in a metal."], "caution": "Some of these results are doubtful; see the notes after them.", "values": {"formation_energy_eV_per_atom": -0.879, "energy_above_hull_meV_per_atom": 33, "cohesive_energy_eV_per_atom": 4.45, "band_gap_eV": 0.0, "states_at_fermi_level_per_eV_per_atom": 0.12, "unenhanced_sommerfeld_coefficient_mJ_per_K2_per_mol_of_atoms": 0.28, "density_g_per_cm3": 10.94, "volume_Å3_per_atom": 23.93, "magnetic_order": "antiferromagnetic", "kind_of_order_is_decided_in_this_method": true, "net_moment_μB_per_formula_unit": 0.0, "formation_energy_with_spin_orbit_eV_per_atom": -0.899, "band_gap_with_spin_orbit_eV": 0.0, "states_at_fermi_level_with_spin_orbit_per_eV_per_atom": 0.11, "dimensions_of_bonding": 3, "is_polar": true, "nearest_neighbours_Å": {"Au–Sn": 2.82, "Gd–Au": 3.02}, "neighbours": {"Gd": "6 Au (3 at 3.02 and 3 at 3.65 Å), 6 Sn (3 at 3.19 and 3 at 3.41 Å) and 2 Gd at 3.75 Å", "Au": "4 Sn (3 at 2.82 and 1 at 3.00 Å) and 6 Gd (3 at 3.02 and 3 at 3.65 Å)", "Sn": "4 Au (3 at 2.82 and 1 at 3.00 Å) and 6 Gd (3 at 3.19 and 3 at 3.41 Å)"}, "lowest_mixture_of_other_formulas": [{"formula": "Gd3Au4Sn4", "space_group": "Immm", "share_of_atoms": 0.458, "formation_energy_eV_per_atom": -0.692, "structure_is_by_analogy": true}, {"formula": "Gd2Au2Sn", "space_group": "P4/mbm", "share_of_atoms": 0.417, "formation_energy_eV_per_atom": -0.865, "structure_is_from": "the Materials Project"}, {"formula": "GdSn2", "space_group": "Cmcm", "share_of_atoms": 0.125, "formation_energy_eV_per_atom": -0.615, "structure_is_from": "the Materials Project"}], "energy_above_that_mixture_meV_per_atom": -125}, "structure": {"cell": {"a": 4.7, "c": 7.505}, "sites": [["Gd", "2a", 0, 0, 0], ["Au", "2b", "1/3", "2/3", 0.1755], ["Sn", "2b", "1/3", "2/3", 0.7754]], "relaxed_in": "r²SCAN", "before_relaxation": {"source": "a calculated one from the Materials Project", "space_group": "P6_3mc", "cell": {"a": 4.698, "c": 7.516}, "sites": [["Gd", "2a", 0, 0, 0], ["Au", "2b", "1/3", "2/3", 0.1773], ["Sn", "2b", "1/3", "2/3", 0.776]]}}, "measured": ["The measured magnetic order is antiferromagnetic, with k = (1/2, 0, 0), at 1.6 K, by neutron diffraction and magnetometry (Baran et al., Journal of Physics Condensed Matter, 1997).", "A real order can be non-collinear, or repeat over a longer distance than any of the few arrangements that are calculated."], "notes_on_the_results": {"notes": ["The crystal lies 33 meV per atom above another structure of this formula, one from the Materials Project in space group F-43m. That structure has a formation energy of −0.912 eV per atom and 25.6 Å³ per atom, and is listed with 3 atoms in its primitive cell. On its own mesh of k-points, that structure's gap is 0.2 eV in r²SCAN (a full calculation may find another magnetic order, and a gap that differs by about 1 eV).", "The relaxed crystal is itself among the listed phases, one from the Materials Project, and the Materials Project or the COD lists a sample in its space group.", "A non-collinear magnetic order, of which none was calculated, is likely to be lower.", "It has no gap, as the valence and conduction bands overlap, by at least 0.63 eV.", "With spin–orbit coupling it has no gap, as the valence and conduction bands overlap by at least 0.57 eV. Without it there is none, as they overlap by at least 0.63 eV. The two overlaps come from different k-points, so a change in them needn't all be the coupling's."]}, "run_times": {"relaxation_and_ground_state": ["Our DFT code, r²SCAN single point, 6 runs (6 atoms, spin-polarised): from 10 s (75 k-points) to 37 s (756 k-points) on 4 vCPUs (AMD EPYC), summing to 2.6 min.", "Our DFT code, r²SCAN single point, 6 runs (12 atoms, spin-polarised): from 16 s (243 k-points, light settings) to 42 s (300 k-points, light settings) on 16 vCPUs (AMD EPYC), summing to 3.1 min.", "Our DFT code, r²SCAN relaxation, 2 runs (spin-polarised): 19 s (6 atoms, 320 k-points, 5 steps) and 71 s (12 atoms, 378 k-points, 4 steps) on 16 vCPUs (AMD EPYC).", "Our DFT code, r²SCAN single point with band energies, 3 runs (12 atoms, 378 k-points, spin-polarised): from 27 s (bands at 16 k-points) to 85 s (bands at 160 k-points) on 16 vCPUs (AMD EPYC), summing to 2.4 min.", "Our DFT code, r²SCAN single point with density of states (12 atoms, 72 k-points, 576-point k-mesh for the density of states, spin-polarised): 47 s on 16 vCPUs (AMD EPYC).", "Our DFT code, r²SCAN+SOC single point with density of states (12 atoms, 72 k-points, 576-point k-mesh for the density of states): 10 min on 16 vCPUs (AMD EPYC).", "Our DFT code, r²SCAN+SOC single point with band energies (12 atoms, 72 k-points, bands at 14 k-points): 5.1 min on 16 vCPUs (AMD EPYC).", "Together these used 6.4 vCPU-hours."]}}